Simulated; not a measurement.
{"formula": "Ti3Pd2Al3", "space_group": "Immm", "property": "orbital make-up of the electronic states", "method": {"name": "r²SCAN, with Löwdin's projections of the states", "program": "our DFT code", "known_error": "In our tests on 61 crystals, our DFT code and VASP agreed within 0.05 eV on a centre and 1 point on a share nine times in ten, but another choice of orbitals often changes a share by 10 to 60% of itself, and typically moves a centre by 0.1 eV, or by 0.3 for an early metal's d and 0.7 for a metal's p."}, "notes": ["Our DFT code projects the states on free atoms' orbitals, made orthogonal by Löwdin's method, and our own script averages over energy, so counts and shares are approximate.", "A shell's centre is the mean energy of the middle 80% of its filled states, over all its element's atoms, and its marks are the means around their 10% and 90% points. Its count includes its share of the bonds, so a formally empty shell has one too.", "Energies are from the Fermi level, and states are counted down to −12 eV, or −17 for Ti 3d and Al 3p. A shell may have gaps between its marks, so its centre is a mean and needn't be a level. Weight in a distant band can pull a mark far out, and the centre too.", "Densities of states are of both spins, and are converged to about 5%, except beside narrow peaks and in dips. Those at the Fermi level are averaged over about 0.1 eV, so beside a steep edge they take in its tail.", "The rest of the states lies in shells that aren't named, such as most elements' outer s, or in no orbital, as between the atoms. Most metals' empty p shells aren't projected on, so their neighbours' counts and shares take in part of that weight.", "The remaining notes are on the crystal's structure and ground state.", "r²SCAN can give a metal moments that are too large, or that the real one lacks, and can choose the wrong order."], "caution": "The crystal's structure or ground state is in some doubt; see the notes after the results.", "structure": {"cell": {"a": 4.045, "b": 4.084, "c": 15.073}, "sites": [["Ti", "2a", 0, 0, 0], ["Ti", "4j", 0.5, 0, 0.1275], ["Pd", "4i", 0, 0, 0.247], ["Al", "2c", 0.5, 0.5, 0], ["Al", "4j", 0.5, 0, 0.3655]], "relaxed_in": "r²SCAN", "starting_structure": "a calculated one from the Alexandria database"}, "values": {"filled_shells": {"Ti 3d": {"electrons_per_atom": 2.9, "centre_eV": -1.72, "lower_mark_eV": -4.6, "upper_mark_eV": -0.3}, "Pd 4d": {"electrons_per_atom": 9.3, "centre_eV": -3.88, "lower_mark_eV": -5.4, "upper_mark_eV": -2.1}, "Al 3p": {"electrons_per_atom": 2.4, "centre_eV": -3.1, "lower_mark_eV": -6.4, "upper_mark_eV": -0.7}}, "states_at_the_fermi_level_per_eV_per_atom": 0.52, "mean_states_per_eV_per_atom_in_ranges_from_the_fermi_level": {"−1.5 to 0 eV": 0.66, "−0.3 to 0 eV": 0.67, "0 to 0.3 eV": 0.6, "0 to 1.5 eV": 0.74}, "shares_at_the_fermi_level_percent": {"Ti 3d": 64, "Pd 4d": 14, "Al 3p": 13, "the rest": 8}, "states_at_the_fermi_level_per_eV_per_atom_of_its_element": {"Ti 3d": 0.9, "Pd 4d": 0.3, "Al 3p": 0.19}}, "ground_state": {"method": "r²SCAN", "program": "our DFT code", "energy_above_hull_meV_per_atom": 36, "magnetic_order": "ferromagnetic", "kind_of_order_is_decided_in_this_method": false}, "notes_on_the_results": {"notes": ["Within 1.5 eV of the Fermi level the density of states, per eV and atom and averaged over about 0.1 eV, is highest (0.97) at the upper end of that range. Within 1.5 eV of the Fermi level it is lowest (0.49) at −0.65 eV.", "The remaining notes are on the crystal's structure and ground state.", "The magnetic order is undecided, since the lowest states are too close to rank with confidence."]}, "run_times": {"this_property": ["Our DFT code, r²SCAN single point with density of states (8 atoms, 9×9×9 k-mesh, 17×17×17 k-mesh for the density of states, spin-polarised): 67 s on 16 vCPUs (AMD EPYC)."]}}